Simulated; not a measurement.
{"formula": "Rb3W2Cl9", "space_group": "P6_3/mmc", "property": "orbital make-up of the electronic states", "method": {"name": "r²SCAN+U+rVV10 (U = 3 eV on W), with Löwdin's projections of the states", "program": "our DFT code", "known_error": "In our tests on eleven compounds of Cr to Ni, VASP's U, which acts on other orbitals than our DFT code's, gave the d states 1 to 9 points more of the valence edge, in one made the lowest empty state another band's, and moved the d states' centre up by up to 0.4 eV and the anion's p down by up to 0.6 in the five where those were compared, while another choice of orbitals often changes a share by 10 to 60% of itself."}, "notes": ["Our DFT code projects the states on free atoms' orbitals, made orthogonal by Löwdin's method, and our own script averages over energy, so counts and shares are approximate.", "A shell's centre is the mean energy of the middle 80% of its filled states, over all its element's atoms, and its marks are the means around their 10% and 90% points. Its count includes its share of the bonds, so a formally empty shell has one too.", "Energies are from the valence-band top, and states are counted down to −17 eV. A shell may have gaps between its marks, so its centre is a mean and needn't be a level. Weight in a distant band can pull a mark far out, and the centre too.", "The U lowers the filled states of the shell that it acts on and raises the empty ones, so these figures depend on its size.", "The shares of the highest filled and the lowest empty state are means over any states that are degenerate with them. Those within 0.3 eV can differ, since a flatter band nearby can outweigh that state.", "The rest of the states lies in shells that aren't named, such as most elements' outer s, or in no orbital, as between the atoms. Most metals' empty p shells aren't projected on, so their neighbours' counts and shares take in part of that weight.", "These states are calculated without spin–orbit coupling, which would split Rb 4p and W 5d.", "The remaining notes are on the crystal's structure and ground state.", "The magnetic orders were compared without spin–orbit coupling, which is strong on W, and can change which is lowest.", "r²SCAN+U+rVV10 can choose the wrong magnetic order, or give one to a crystal that really has none."], "caution": "The crystal's structure or ground state is in some doubt; see the notes after the results.", "structure": {"cell": {"a": 7.056, "c": 17.546}, "sites": [["Rb", "2b", 0, 0, 0.25], ["Rb", "4f", "1/3", "2/3", 0.0697], ["W", "4f", "1/3", "2/3", 0.6651], ["Cl", "6h", 0.4993, 0.9986, 0.25], ["Cl", "12k", 0.1698, 0.3396, 0.5888]], "relaxed_in": "r²SCAN+U+rVV10 (U = 3 eV on W)", "starting_structure": "a calculated one from the Materials Cloud three-dimensional crystals database, as copied in the data set Massive Atomic Diversity"}, "values": {"filled_shells": {"Rb 4p": {"electrons_per_atom": 6.0, "centre_eV": -9.79, "lower_mark_eV": -9.9, "upper_mark_eV": -9.7}, "W 5d": {"electrons_per_atom": 4.5, "centre_eV": -2.79, "lower_mark_eV": null, "upper_mark_eV": -0.2}, "Cl 3p": {"electrons_per_atom": 5.5, "centre_eV": -2.83, "lower_mark_eV": -4.7, "upper_mark_eV": -1.3}}, "shares_within_0.3_eV_of_the_valence_band_top_percent": {"W 5d": 51, "Cl 3p": 47, "the rest": 2}, "shares_within_0.3_eV_of_the_conduction_band_bottom_percent": {"W 5d": 75, "Cl 3p": 13, "the rest": 11}, "shares_of_the_highest_filled_state_percent": {"Cl 3p": 50, "W 5d": 49, "the rest": 1}, "shares_of_the_lowest_empty_state_percent": {"W 5d": 75, "Cl 3p": 12, "the rest": 13}}, "ground_state": {"method": "r²SCAN+U+rVV10", "program": "our DFT code", "energy_above_hull_meV_per_atom": 0, "magnetic_order": "antiferromagnetic"}, "notes_on_the_results": {"notes": ["Part of W 5d lies far down, among the s bands, which pull its lower mark down to −7.3 eV, so that isn't given as a value.", "The highest energy at which Rb 4p holds most of the states is −9.70 eV, and the next band begins 3.70 eV above that.", "The remaining notes are on the crystal's structure and ground state.", "The crystal's relaxation began in space group P6_3/m with 28 atoms in the primitive cell, and ended within 0.03 Å of the higher symmetry of space group P6_3/mmc.", "The lowest calculated mixture of competing phases rests on the fitted energy of W, with which that metal's compounds are usually off by 0.1 eV for each of its atoms, and seldom by over 0.3. Alloys and other metal-rich compounds of W are left out in r²SCAN+U+rVV10, and one of them might lower the mixture.", "The ground state's band edges weren't searched for again with spin–orbit coupling, so its gap with that may be too wide.", "The gap in r²SCAN+U+rVV10 may be too narrow, but a U on Mo or W can also open a gap in a crystal that is really a metal.", "A U works against bonds between atoms of Mo or W, and favours moments in their place: in our tests with r²SCAN, it removed the pairs of MoO₂'s measured structure, and took the real La₂Mo₂O₇ from 9 to 67 meV per atom above the hull. Here such atoms have moments and lie near enough to bond, so those moments, the structure and any gap may be false, and the crystal may seem more stable than it is."]}, "run_times": {"this_property": ["Our DFT code, r²SCAN+U+rVV10 single point with density of states (56 atoms, 36 k-points, 160-point k-mesh for the density of states, spin-polarised): 12 min on 16 vCPUs (AMD EPYC)."]}}